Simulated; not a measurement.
{"formula": "La2Pt3SnSi4", "space_group": "P-4m2", "property": "optical response and colour of a metal", "method": {"name": "r²SCAN", "program": "dft", "known_error": "In our tests on 21 metals, its reflectance near 633 nm missed the measured one by 4 percentage points in the median, but by 19 to 28 in copper, TiN and AuAl₂, and in an earlier test by 38 in VN."}, "notes": ["The spectrum is that of independent particles, without local fields or spin–orbit coupling. The free electrons' damping isn't calculated, but taken as 0.1 eV. The transitions between bands are smeared by 0.1 eV, and their lifetimes, which would smooth peaks and dips, are left out.", "A reflectance is a flat surface's at normal incidence, and the colour is that of its mirror reflection in daylight. They and ε are means over polarisations. The film is free-standing and has that mean ε, and the sunlight is AM1.5G. The sphere is far smaller than the wavelength, and a value for a range is a mean over photon energy.", "r²SCAN misplaces the f levels of La, so the transitions from or to them are unreliable.", "The lowest plasmon is taken as the first energy at which ε₁ rises through zero with an ε₂ under 2, or under 5 if that zero is sharp. The strongest peak of energy loss can lie far higher. Over 8 eV ε₁ often grazes zero, so the plasmon can be many eV wide, and another zero could have counted. Its energy hasn't been tested against measurement.", "The remaining notes are on the crystal's structure and ground state.", "r²SCAN puts grey tin, the reference for Sn, about 0.1 eV per atom too far below white tin, the metal (against the real difference in Mehl et al., arXiv:2010.07168). So a metal's formation energy can be about 0.1 eV too high for each Sn atom, as our fit to measured intermetallics also finds, with a wide scatter. That changes its energy above the hull only where elemental Sn is a competing phase."], "values": {"unscreened_plasma_energy_of_free_electrons_eV": 4.05, "least_unscreened_plasma_energy_over_polarisations_eV": 2.52, "polarisation_of_plasmon_and_onset": "across c", "lowest_plasmon_eV": 15.88, "interband_onset_eV": null, "reflectance_percent": {"450 nm": 47, "550 nm": 50, "633 nm": 47, "650 nm": 48}, "permittivity_at_633_nm": {"ε1": 4.2, "ε2": 17}, "interband_ε2": {"0.5 eV": 65, "0.75 eV": 24, "1 eV": 19, "1.25 eV": 20, "1.5 eV": 20, "2 eV": 17, "3 eV": 15, "5 eV": 8.8}, "colour_CIELAB": {"L*": 75, "a*": -1, "b*": 1, "C*": 2}, "sunlight_absorbed_by_an_opaque_piece_percent": 45, "daylight_through_a_10_nm_film_percent": 25, "width_of_hyperbolic_range_eV": 0.0, "absorption_of_a_small_sphere_in_water_um2_per_um3": {"400 to 700 nm": 14, "700 to 1350 nm": 6.3}, "mean_interband_ε2_from_800_to_2500_nm": 26}, "structure": {"cell": {"a": 4.331, "c": 10.204}, "sites": [["La", "2g", 0, 0.5, 0.262], ["Pt", "1a", 0, 0, 0], ["Pt", "2g", 0, 0.5, 0.614], ["Sn", "1b", 0.5, 0.5, 0], ["Si", "1c", 0.5, 0.5, 0.5], ["Si", "1d", 0, 0, 0.5], ["Si", "2g", 0, 0.5, 0.8496]], "relaxed_in": "r²SCAN", "starting_structure": "a calculated one from the Alexandria database"}, "ground_state": {"method": "r²SCAN", "program": "dft", "energy_above_hull_meV_per_atom": 52, "magnetic_order": "none"}, "notes_on_the_results": {"notes": ["The free electrons' plasma energy is 4.05 eV (4.6 across c and 2.5 along c). The plasmon is given for light polarised across c, where the crystal conducts best. That polarisation's ε₁ first rises through zero at 1.74 eV, but with an ε₂ of 15 that is too damped to count as a plasmon. The lowest zero that is sharp, or has little loss, is the plasmon at 15.88 eV.", "For light polarised across c, the ε₂ of the transitions between bands is already over 1 at 0.3 eV, the lowest energy that is looked at, so no onset is given. A clear window, in which it stays under 1 just above the plasmon, is looked for only where the plasmon lies under 5 eV.", "At 633 nm, depending on the polarisation, it reflects 46% across c and 51% along c, a contrast of 6 points by the unrounded values.", "The absorption of a small sphere of it in water has no strong, clear peak between 0.5 and 5 eV, but rises to 54 μm² per μm³ by 5 eV. The sphere's plasmon needs ε₁ near −3.5 and a small ε₂.", "From 3.21 eV to 4.32 eV, ε₁ is negative for one polarisation and positive for another, and that is the widest of several such stretches. But to count as hyperbolic it has to be larger in size than ε₂ in both, and no such range is 0.05 eV wide. Within that stretch it comes nearest at 4.07 eV, where ε is −0.84 + 10i across c and 0.98 + 11i along c."]}, "run_times": {"this_property": ["r²SCAN single point with independent-particle optics (10 atoms, 294 k-points, 147-point k-mesh for the optics, 149 bands, k·p interpolation between the k-points): 97 s on 4 vCPUs (AMD EPYC)."]}}